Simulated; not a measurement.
{"property": "hyperfine couplings of a paramagnetic defect, as ESR and ENDOR would see them", "host": "α-quartz SiO₂", "formula": "SiO2", "defect": "a vacancy of Si next to an interstitial Li", "symbol": "v_Si–Li_i", "charge": -2, "spin_S": "1/2", "method": "Every coupling is calculated by DFT, and not measured, in the plane-wave PAW program VASP 6.6.1 (a patched build), with the tensors as in Szász, Hornos, Marsman and Gali (Phys. Rev. B 88, 075202). Each is under its method's name: the screened hybrid HSE06; DD-PBE0, an unscreened hybrid with a share of 1/ε∞ = 0.417 of exact exchange (with ε∞ from r²SCAN in our DFT code); the meta-GGA r²SCAN; or the GGA PBEsol. With less exact exchange a trapped carrier tends to spread further. The cell has 144 sites, on r²SCAN's lattice from our DFT code, with the Γ point alone, a cutoff of 435 eV and the PAW files Li_sv_GW, O and Si_GW. The starting structure and the spin came from an earlier search over sites, shapes and spins, in r²SCAN and HSE06 in our DFT code. HSE06 relaxed it at that spin, aiming at forces under 0.05 eV/Å. Each method was then made self-consistent at that one structure and spin, from HSE06's orbitals. The contact term includes VASP's perturbative term for the core's polarisation at O, which VASP finds with a GGA's potential in every method. It leaves out the frozen core's polarisation at Si. The calculation is scalar-relativistic, with no spin–orbit coupling, and so has no g shift and no orbital term. It has no vibrations either. Nuclear spins, moments and abundances are from EasySpin's table, after Stone (IAEA INDC(NDS)-0658 and 0650).", "lab_check": "For nuclei other than transition-metal guests' own, the method passed its check against 73 measured couplings of 45 centres: HSE06's median error in a coupling's size was 7%, with 65 within 30%. DD-PBE0's was 7%, r²SCAN's 10% and PBEsol's 19%. HSE06's median error in 16 measured quadrupole couplings' sizes was 8%, and 58 of 71 centres had the point group of their source's model. Signs weren't checked, and many of the measured values were read from abstracts or from others' tables. Another 8 measured centres have no finished calculation.", "known_error": "In tests in HSE06 on a few centres, the largest coupling of the atom with the most spin changed by up to 7% in a cell twice as large (5 centres, in SiC, AlN, Si₃N₄ and HfO₂), by up to 3% with a higher cutoff and finer grids (9 centres), and by under 1% when relaxed further (10). In the first two of those tests, weaker couplings changed by up to 11% and 6%. All of those were at the Γ point. For five more centres in smaller cells of InGaZnO₄, In₂O₃ and ZnO, three of them at a mean-value point, the higher cutoff and finer grids changed none by over 4%. In narrower gaps the spin reaches further, and the errors are larger: for Se⁺ in Si, in PBEsol, 512 sites on a mesh changed the nearest Si's coupling by about 20%, and a weaker one by over a factor of two. Each PAW file was tested on a few small radicals or free ions, against all-electron X2C in PySCF in the same functional, with the coupling's operator by our own code. Each isotope below has VASP's error in a for the worst test with s-like spin, and for the worst with pure p or d spin, whose a comes from polarisation alone, where there was such a test. Those errors are percentages of the all-electron HSE06 value, and a positive one lies on the side away from zero. With p or d spin, much of r²SCAN's and PBEsol's difference from HSE06 in a is this error in the core's treatment, so b and the atoms' spins compare the functionals more fairly. The field gradients weren't tested in that way. Quadrupole couplings of B, Zn, Ga, Ge and In may be somewhat off. Searching 61 defects again, with three times the random moves, found a lower state at 7 of their 183 stable charges (4%).", "definitions": "Couplings are for H = S·A·I, with the state's whole spin S, and include the sign of the isotope's magnetic moment. The isotropic part a is the contact term. The axial part b is half of the dipolar principal value of largest size, so an axial tensor has a + 2b along its axis and a − b across it. At g = 2, 28.0 MHz splits a line by 1 mT. Vzz is the electric field gradient's principal value of largest size, and η is |Vxx − Vyy|/|Vzz|. In the methods other than HSE06, b and Vzz are from the principal values whose axes lie nearest to HSE06's. An atom's spin is the net spin, in electrons, of all the space that is nearer to it than to any other atom, so a vacancy's is shared among its neighbours. The parts by angular momentum are those within its PAW sphere, which misses much of a diffuse orbital and can take in some of a neighbour's. Places are in Å from the defect's middle. They and the axes are in the Cartesian frame of the primitive cell below. A small v is a vacancy.", "notes": ["DD-PBE0 gathers the spin more tightly, and has a force of 0.7 eV/Å at this structure. In a host that screens so weakly HSE06 can still spread a hole too far.", "The quadrupole coupling of Li may be somewhat too large. "], "structure_in_HSE06": {"in_words": "One Li lies 0.40 Å from a 4-fold site of Si, with 4 O at 1.79 to 1.89 Å.", "atoms_as_element_x_y_z_spin": ["Li 0.00 0.00 0.00 -0.01", "O -0.56 -1.54 0.72 0.00", "O -0.84 0.86 -1.36 0.00", "O 1.84 0.26 -0.05 0.34", "O 0.30 1.36 1.28 0.63"]}, "spin_on_all_atoms_by_element": {"HSE06": {"Li": -0.01, "O": 0.99, "Si": 0.01}, "DD-PBE0": {"Li": -0.01, "O": 1.0, "Si": 0.01}, "r²SCAN": {"Li": -0.01, "O": 0.99, "Si": 0.01}, "PBEsol": {"Li": 0.0, "O": 0.98, "Si": 0.02}}, "isotopes": {"⁷Li": {"I": "3/2", "γ/2π_MHz/T": 16.548, "Q_barn": -0.04, "natural_abundance_percent": 92.41, "tests_on_radicals": {"with s-like spin": {"all_electron_a_in_HSE06_MHz": 385, "VASP's_error_percent": {"HSE06": -5, "r²SCAN": -7, "PBEsol": -4}}}}, "¹⁷O": {"I": "5/2", "γ/2π_MHz/T": -5.774, "Q_barn": -0.0256, "natural_abundance_percent": 0.038, "tests_on_radicals": {"with s-like spin": {"all_electron_a_in_HSE06_MHz": -275, "VASP's_error_percent": {"HSE06": 3, "r²SCAN": 15, "PBEsol": 6}}, "with pure p spin": {"all_electron_a_in_HSE06_MHz": -58.8, "VASP's_error_percent": {"HSE06": 5, "r²SCAN": 69, "PBEsol": 19}}, "VASP's_error_in_b_in_HSE06_percent": 2}}, "²⁹Si": {"I": "1/2", "γ/2π_MHz/T": -8.465, "natural_abundance_percent": 4.6832, "tests_on_radicals": {"with s-like spin": {"all_electron_a_in_HSE06_MHz": -416, "VASP's_error_percent": {"HSE06": 1, "r²SCAN": -5, "PBEsol": 2}}, "with pure p spin": {"all_electron_a_in_HSE06_MHz": -145, "VASP's_error_percent": {"HSE06": 3, "r²SCAN": -15, "PBEsol": 8}}, "VASP's_error_in_b_in_HSE06_percent": -1}}}, "about_the_shells": "No symmetry was imposed on the runs. The approximate point group has those of the crystal's operations that keep the nearby atoms within 0.07 Å (0.2 Å in a flexible network, if its bonds match), and the main spins and their couplings within 15%, in HSE06 or on a mesh if one was run. Spins and tensors are averaged over it, since the supercell and its k-point often have less symmetry than the defect. Where they split like nuclei by more than that, the group found is too low. A shell is the nuclei of one element that lie about as far from the defect's middle and whose principal values match within about 5% of the largest, by symmetry or by chance. Its values are their mean, and its place, neighbours and axis are those of one of them. Only the defect's own atoms, those with the most spin and the most strongly coupled are given, and none that lies nearly as close to the defect's image in the next cell. The values are for one frozen structure, whose spin can be gathered on fewer atoms than ESR finds. A real centre that hops or tunnels between like distortions shows their average, and one on another of the host's sites may differ.", "approximate_point_group": "C1", "shells": [{"nucleus": "⁷Li", "count": 1, "role": "the defect's own", "place_Å": "0.00 0.00 0.00", "from_the_nearest_atom_with_the_most_spin_Å": 1.89, "neighbours": "4 O at 1.79 to 1.89 Å", "spin_on_each_atom": {"HSE06": -0.005, "DD-PBE0": -0.006, "r²SCAN": -0.005, "PBEsol": -0.003}, "spin_in_its_sphere_in_HSE06": {"s": -0.001, "p": -0.001}, "isotropic_a_MHz": {"HSE06": -4.71, "DD-PBE0": -5.38, "PBEsol": -3.6}, "axial_b_MHz": {"HSE06": 2.33, "DD-PBE0": 2.65, "r²SCAN": 2.25, "PBEsol": 2.06}, "principal_values_in_HSE06_MHz": [-8.93, -5.14, -0.04], "quadrupole_coupling_eQVzz/h_MHz": {"HSE06": -0.24, "DD-PBE0": -0.26, "r²SCAN": -0.23, "PBEsol": -0.23}, "η_in_HSE06": 0.8}, {"nucleus": "¹⁷O", "count": 1, "role": "the one with the most spin in HSE06", "place_Å": "0.30 1.36 1.28", "neighbours": "1 Si at 1.60 Å and 1 Li at 1.89 Å", "spin_on_each_atom": {"HSE06": 0.628, "DD-PBE0": 0.712, "r²SCAN": 0.596, "PBEsol": 0.539}, "spin_in_its_sphere_in_HSE06": {"s": 0.011, "p": 0.513}, "isotropic_a_MHz": {"HSE06": -52.8, "DD-PBE0": -66.2, "PBEsol": -32.2}, "core's_part_of_a_in_HSE06_MHz": 82.3, "axial_b_MHz": {"HSE06": -98.2, "DD-PBE0": -111, "r²SCAN": -93.5, "PBEsol": -81.8}, "principal_values_in_HSE06_MHz": [-249, 46.5, 44.3], "axis_of_b_in_HSE06": "0.77 -0.33 -0.54", "quadrupole_coupling_eQVzz/h_MHz": {"HSE06": -10.2, "DD-PBE0": -12.0, "r²SCAN": -9.52, "PBEsol": -8.22}, "η_in_HSE06": 0.65}, {"nucleus": "¹⁷O", "count": 1, "place_Å": "1.85 0.26 -0.05", "from_the_nearest_atom_with_the_most_spin_Å": 2.32, "neighbours": "1 Si at 1.59 Å and 1 Li at 1.86 Å", "spin_on_each_atom": {"HSE06": 0.337, "DD-PBE0": 0.27, "r²SCAN": 0.356, "PBEsol": 0.369}, "spin_in_its_sphere_in_HSE06": {"s": 0.013, "p": 0.282}, "isotropic_a_MHz": {"HSE06": -91.6, "DD-PBE0": -102, "r²SCAN": -104, "PBEsol": -68.5}, "core's_part_of_a_in_HSE06_MHz": 44.2, "axial_b_MHz": {"HSE06": -53.4, "DD-PBE0": -44.0, "r²SCAN": -55.7, "PBEsol": -55.5}, "principal_values_in_HSE06_MHz": [-198, -38.6, -37.9], "axis_of_b_in_HSE06": "-0.50 0.77 0.40", "quadrupole_coupling_eQVzz/h_MHz": {"HSE06": -5.99, "DD-PBE0": -5.07, "r²SCAN": -6.13, "PBEsol": -6.15}, "η_in_HSE06": 0.72}, {"nucleus": "²⁹Si", "count": 1, "place_Å": "1.16 2.52 1.96", "from_the_nearest_atom_with_the_most_spin_Å": 1.6, "neighbours": "4 O at 1.60 to 1.64 Å", "spin_on_each_atom": {"HSE06": 0.003, "DD-PBE0": 0.002, "r²SCAN": 0.002, "PBEsol": 0.006}, "spin_in_its_sphere_in_HSE06": {"s": -0.003, "p": -0.003, "d": 0.006}, "isotropic_a_MHz": {"HSE06": 30.7, "DD-PBE0": 36.4, "r²SCAN": 30.4, "PBEsol": 25.8}, "axial_b_MHz": {"HSE06": 1.3, "DD-PBE0": 1.23, "r²SCAN": 1.26, "PBEsol": 1.5}, "principal_values_in_HSE06_MHz": [33.3, 30.1, 28.8], "axis_of_b_in_HSE06": "0.30 -0.61 0.73"}, {"nucleus": "¹⁷O", "count": 1, "place_Å": "0.14 3.59 2.65", "from_the_nearest_atom_with_the_most_spin_Å": 2.62, "neighbours": "2 Si at 1.61 to 1.64 Å", "spin_on_each_atom": {"HSE06": 0.013, "DD-PBE0": 0.012, "r²SCAN": 0.015, "PBEsol": 0.018}, "spin_in_its_sphere_in_HSE06": {"s": 0.001, "p": 0.011}, "isotropic_a_MHz": {"HSE06": -11.9, "DD-PBE0": -12.2, "r²SCAN": -14.0, "PBEsol": -13.4}, "core's_part_of_a_in_HSE06_MHz": 1.58, "axial_b_MHz": {"HSE06": -2.44, "DD-PBE0": -2.39, "r²SCAN": -2.81, "PBEsol": -2.88}, "principal_values_in_HSE06_MHz": [-16.8, -9.62, -9.39], "axis_of_b_in_HSE06": "0.35 0.88 0.33", "quadrupole_coupling_eQVzz/h_MHz": {"HSE06": -5.56, "DD-PBE0": -5.71, "r²SCAN": -5.29, "PBEsol": -5.22}, "η_in_HSE06": 0.18}, {"nucleus": "¹⁷O", "count": 1, "place_Å": "2.53 -0.56 -2.55", "from_the_nearest_atom_with_the_most_spin_Å": 4.83, "neighbours": "2 Si at 1.60 to 1.65 Å", "spin_on_each_atom": {"HSE06": 0.01, "DD-PBE0": 0.007, "r²SCAN": 0.014, "PBEsol": 0.018}, "spin_in_its_sphere_in_HSE06": {"s": 0.001, "p": 0.009}, "isotropic_a_MHz": {"HSE06": -3.83, "DD-PBE0": -3.04, "r²SCAN": -5.18, "PBEsol": -4.24}, "core's_part_of_a_in_HSE06_MHz": 1.48, "axial_b_MHz": {"HSE06": -2.02, "DD-PBE0": -1.43, "r²SCAN": -2.6, "PBEsol": -3.02}, "principal_values_in_HSE06_MHz": [-7.88, -1.88, -1.75], "axis_of_b_in_HSE06": "-0.17 -0.13 0.98", "quadrupole_coupling_eQVzz/h_MHz": {"HSE06": -5.6, "DD-PBE0": -5.68, "r²SCAN": -5.34, "PBEsol": -5.29}, "η_in_HSE06": 0.15}, {"nucleus": "²⁹Si", "count": 1, "place_Å": "2.56 0.64 -1.41", "from_the_nearest_atom_with_the_most_spin_Å": 3.59, "neighbours": "4 O at 1.59 to 1.65 Å", "spin_on_each_atom": {"HSE06": 0.01, "DD-PBE0": 0.007, "r²SCAN": 0.01, "PBEsol": 0.014}, "spin_in_its_sphere_in_HSE06": {"p": 0.004, "d": 0.006}, "isotropic_a_MHz": {"HSE06": 0.37, "DD-PBE0": -0.35, "r²SCAN": 1.83, "PBEsol": 1.17}, "axial_b_MHz": {"HSE06": -3.48, "DD-PBE0": -3.05, "r²SCAN": -3.61, "PBEsol": -3.61}, "principal_values_in_HSE06_MHz": [-6.6, 3.96, 3.74], "axis_of_b_in_HSE06": "0.24 0.69 -0.69"}, {"nucleus": "²⁹Si", "count": 1, "place_Å": "0.07 4.76 3.75", "from_the_nearest_atom_with_the_most_spin_Å": 4.21, "neighbours": "4 O at 1.61 to 1.62 Å", "spin_on_each_atom": {"HSE06": 0.001, "DD-PBE0": 0.001, "r²SCAN": 0.001, "PBEsol": 0.002}, "spin_in_its_sphere_in_HSE06": {"p": 0.001}, "isotropic_a_MHz": {"HSE06": -3.05, "DD-PBE0": -2.76, "r²SCAN": -3.77, "PBEsol": -4.4}, "axial_b_MHz": {"HSE06": -0.49, "DD-PBE0": -0.49, "r²SCAN": -0.54, "PBEsol": -0.56}, "principal_values_in_HSE06_MHz": [-4.03, -2.58, -2.54], "axis_of_b_in_HSE06": "-0.19 0.67 0.72"}], "agreement_between_methods": {"about": "Each is against HSE06. The overlap is 1 − Σ|s − s′|/Σ(|s| + |s′|) over all atoms, and is 1 where their spins are the same. The counts and the mean are over the shells above that have a principal value of 5 MHz or more in HSE06, and the mean is of the changes' sizes, in the principal value whose axis lies nearest to that of HSE06's largest.", "DD-PBE0": {"overlap_of_the_atoms'_spins": 0.92, "shells_with_the_same_sign_of_a": "6 of 7", "same_strongest_shell": true, "mean_change_in_the_largest_principal_value_percent": 10}, "r²SCAN": {"overlap_of_the_atoms'_spins": 0.97, "shells_with_the_same_sign_of_a": "6 of 6", "same_strongest_shell": true, "mean_change_in_the_largest_principal_value_percent": 14}, "PBEsol": {"overlap_of_the_atoms'_spins": 0.91, "shells_with_the_same_sign_of_a": "7 of 7", "same_strongest_shell": true, "mean_change_in_the_largest_principal_value_percent": 16}}, "host_crystal": {"space_group": "P3_221", "primitive_cell_Å": ["4.9192 0.0000 0.0000", "-2.4596 4.2602 0.0000", "0.0000 0.0000 5.4160"], "supercell_matrix": [[-2, 1, 0], [-2, -3, 0], [2, 1, 2]], "nearest_image_Å": 13}, "run_times": ["a rough start in PBEsol or PBEsol+U, an HSE06 relaxation, and the couplings in HSE06 and then in the three other methods, in VASP (144 atoms): 5,793 s on 16 vCPUs (AMD EPYC)."]}